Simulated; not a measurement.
{"material": "GaAs/Ge₀.₉₃₇₅Sn₀.₀₆₂₅ on GaAs(110)", "family": "junctions between semiconductors of different families", "design": {"substrate": "GaAs", "face": "110", "first": "GaAs", "second": "Ge0.9375Sn0.0625"}, "junction": "GaAs/Ge₀.₉₃₇₅Sn₀.₀₆₂₅ on GaAs(110)", "substrate": "GaAs", "face": "110", "method": "VASP. Each layer is strained to the substrate's lattice and relaxed in r²SCAN+rVV10. Its band edges are HSE06's, plus the shift that spin–orbit coupling gives the valence edge in r²SCAN. A superlattice of the two, relaxed in r²SCAN, lines them up. An alloy's conduction edge is the centre of its lowest unfolded valley. Its valence edge comes from the centre of its cell's three top levels, split again by the standard three-band formula, with its parents' calculated splitting under this strain and the cell's own strength of spin–orbit coupling.", "check_against_measurements": {"summary": "Against 14 measured junctions between families, the barrier for holes missed by 0.38 eV on average and by up to 0.75. Ten have germanium or its tin alloy as one side, six of them from one laboratory, and all ten steps came out too large in size. Only two join a III–V to a II–VI, and both came out about 0.2 eV too small. The other two, with silicon and copper chloride, came out 0.6 eV too small, and silicon-rich layers were left out of these rules after that was seen. Ten were measured on (001), where the offset depends on the interface's make-up, and all were calculated on (110). Barriers for electrons missed by 0.34 on average, their changes were no better than predicting none, and the gaps weren't scored.", "properties": {"barrier for holes": {"bar": "missed, with values 0.38 eV off on average against a bar of 0.34, though its error in a change is 0.17 where predicting no change has 0.49", "least_change_taken_as_resolved": "0.65 eV"}}, "failed": {"barrier for electrons": "an error in a change of 0.34 eV, against a bar of 0.17 and 0.33 for predicting no change"}}, "limits": "The atoms are at rest and the interfaces abrupt. Each layer is taken as coherent and uniform, whether or not it could be grown so. This method's gaps are mostly too small, by up to about 0.3 eV in cubic III–V compounds, 0.5 in cubic II–VI ones and 0.9 in ZnO, so it can close a narrow gap that is really open. Real interfaces between families mix and dope each other, which is left out. Against the centre of the top levels in cells of 256 atoms, in r²SCAN without spin–orbit coupling, an alloy's valence edge was mostly within 0.04 eV, but up to 0.12 too low in alloys of very unlike anions, whose highest, partly localised level lay up to 0.18 above it. The small cell also mixes the valleys, so the conduction edge can lie 0.3 eV above the cell's lowest level, and is then uncertain by about 0.1.", "definition": "A barrier is the step in energy that a carrier meets in passing from the first layer into the second, as the mean of the superlattice's two interfaces. For electrons it is the second layer's conduction edge less the first's, and for holes the first layer's valence edge less the second's.", "barriers_eV": {"HSE06": {"electrons": -0.096, "holes": -0.73}, "HSE06 with spin–orbit coupling": {"electrons": -0.096, "holes": -0.725}}, "alignment_as_calculated": "of type I, with both carriers in the second layer, though its smaller barrier is near enough to zero for the method's error to change the type", "first_layer": {"material": "GaAs", "cell": "four atoms", "unstrained_a_by_Vegards_law_A": 5.651, "mean_strain_in_plane_percent": 0.0, "strain_along_growth_axis_percent": -0.0, "mean_tensile_stress_in_plane_GPa": -0.0, "mean_bond_lengths_A": {"Ga–As": 2.447}, "band_gap_eV": {"HSE06": 1.412, "HSE06 with spin–orbit coupling": 1.304}, "HSE06_valleys_above_conduction_edge_eV": {"Γ": [-0.0], "L": [0.35, 0.35, 0.35, 0.35], "Δ": [0.62, 0.62, 0.62], "X": [0.65, 0.65, 0.65]}, "r2SCAN_splitting_of_top_two_valence_bands_eV": 0.0, "structure_before_relaxing": {"cell_A": [[3.996, 0.0, 0.0], [0.0, 5.651, 0.0], [0.0, 0.0, 3.996]], "symbols": ["Ga", "As", "Ga", "As"], "positions_A": [[0.0, 0.0, 0.999], [0.0, 1.413, 2.997], [1.998, 2.826, 2.997], [1.998, 4.238, 0.999]]}, "structure_after_relaxing": {"cell_A": [[3.996, 0.0, 0.0], [0.0, 5.651, 0.0], [0.0, 0.0, 3.996]], "symbols": ["Ga", "As", "Ga", "As"], "positions_A": [[0.0, 0.0, 0.999], [0.0, 1.413, 2.997], [1.998, 2.826, 2.997], [1.998, 4.238, 0.999]]}}, "second_layer": {"material": "Ge0.9375Sn0.0625", "cell": "one special quasirandom structure of 32 atoms", "unstrained_a_by_Vegards_law_A": 5.705, "mean_strain_in_plane_percent": -0.95, "strain_along_growth_axis_percent": 0.6, "mean_tensile_stress_in_plane_GPa": -1.8, "mean_bond_lengths_A": {"Ge–Ge": 2.445, "Ge–Sn": 2.568}, "band_gap_eV": {"HSE06": 0.586, "HSE06 with spin–orbit coupling": 0.483}, "HSE06_valleys_above_conduction_edge_eV": {"L": [0.16, 0.18, 0.0, 0.01], "Γ": [0.06], "Δ": [0.37, 0.37, 0.26], "X": [0.48, 0.53, 0.35]}, "splitting_of_top_two_valence_bands_from_its_parents_under_this_strain_eV": 0.074, "small_cells_own_highest_level_above_the_valence_edge_eV": 0.001, "structure_before_relaxing": {"cell_A": [[7.992, 0.0, 0.0], [0.0, 11.302, 0.0], [0.0, 0.0, 8.114]], "symbols": ["Ge", "Ge", "Ge", "Ge", "Ge", "Ge", "Ge", "Ge", "Ge", "Ge", "Ge", "Ge", "Ge", "Sn", "Ge", "Ge", "Ge", "Ge", "Ge", "Ge", "Ge", "Ge", "Ge", "Ge", "Ge", "Ge", "Ge", "Ge", "Ge", "Ge", "Ge", "Sn"], "positions_A": [[0.0, 0.0, 1.014], [0.0, 1.413, 3.043], [1.998, 2.826, 3.043], [1.998, 4.238, 1.014], [0.0, 0.0, 5.071], [0.0, 1.413, 7.1], [1.998, 2.826, 7.1], [1.998, 4.238, 5.071], [0.0, 5.651, 1.014], [0.0, 7.064, 3.043], [1.998, 8.476, 3.043], [1.998, 9.889, 1.014], [0.0, 5.651, 5.071], [0.0, 7.064, 7.1], [1.998, 8.476, 7.1], [1.998, 9.889, 5.071], [3.996, 0.0, 1.014], [3.996, 1.413, 3.043], [5.994, 2.826, 3.043], [5.994, 4.238, 1.014], [3.996, 0.0, 5.071], [3.996, 1.413, 7.1], [5.994, 2.826, 7.1], [5.994, 4.238, 5.071], [3.996, 5.651, 1.014], [3.996, 7.064, 3.043], [5.994, 8.476, 3.043], [5.994, 9.889, 1.014], [3.996, 5.651, 5.071], [3.996, 7.064, 7.1], [5.994, 8.476, 7.1], [5.994, 9.889, 5.071]]}, "structure_after_relaxing": {"cell_A": [[7.992, 0.0, 0.0], [0.0, 11.302, 0.0], [0.0, 0.0, 8.116]], "symbols": ["Ge", "Ge", "Ge", "Ge", "Ge", "Ge", "Ge", "Ge", "Ge", "Ge", "Ge", "Ge", "Ge", "Sn", "Ge", "Ge", "Ge", "Ge", "Ge", "Ge", "Ge", "Ge", "Ge", "Ge", "Ge", "Ge", "Ge", "Ge", "Ge", "Ge", "Ge", "Sn"], "positions_A": [[0.003, 0.005, 1.016], [0.017, 1.43, 3.031], [2.015, 2.831, 3.028], [2.012, 4.207, 1.03], [0.086, 0.081, 5.074], [0.017, 1.43, 7.117], [1.998, 2.854, 7.117], [2.012, 4.212, 5.056], [0.013, 5.557, 1.098], [0.019, 7.028, 3.023], [2.002, 8.483, 3.04], [2.015, 9.907, 1.027], [-0.002, 5.582, 4.983], [0.014, 7.034, 7.114], [2.08, 8.564, 7.098], [2.018, 9.917, 5.055], [3.995, 0.028, 1.034], [3.981, 1.429, 3.031], [5.978, 2.808, 3.044], [5.976, 4.208, 1.03], [3.917, 0.106, 5.061], [3.981, 1.433, 7.119], [5.995, 2.832, 7.101], [5.978, 4.21, 5.055], [3.976, 5.635, 1.015], [3.981, 7.034, 3.026], [5.996, 8.401, 2.957], [5.978, 9.903, 1.037], [3.995, 5.659, 5.071], [3.973, 7.042, 7.119], [5.902, 8.483, 7.198], [5.982, 9.898, 5.059]]}}, "superlattice_before_relaxing": {"cell_A": [[7.992, 0.0, 0.0], [0.0, 11.302, 0.0], [0.0, 0.0, 32.216]], "symbols": ["Ga", "As", "Ga", "As", "Ga", "As", "Ga", "As", "Ga", "As", "Ga", "As", "Ga", "As", "Ga", "As", "Ga", "As", "Ga", "As", "Ga", "As", "Ga", "As", "Ga", "As", "Ga", "As", "Ga", "As", "Ga", "As", "Ga", "As", "Ga", "As", "Ga", "As", "Ga", "As", "Ga", "As", "Ga", "As", "Ga", "As", "Ga", "As", "Ga", "As", "Ga", "As", "Ga", "As", "Ga", "As", "Ga", "As", "Ga", "As", "Ga", "As", "Ga", "As", "Ge", "Ge", "Ge", "Ge", "Ge", "Ge", "Ge", "Ge", "Ge", "Ge", "Ge", "Ge", "Ge", "Sn", "Ge", "Ge", "Ge", "Ge", "Ge", "Ge", "Ge", "Ge", "Ge", "Ge", "Ge", "Ge", "Ge", "Ge", "Ge", "Ge", "Ge", "Sn", "Ge", "Ge", "Ge", "Ge", "Ge", "Ge", "Ge", "Ge", "Ge", "Ge", "Ge", "Ge", "Ge", "Sn", "Ge", "Ge", "Ge", "Ge", "Ge", "Ge", "Ge", "Ge", "Ge", "Ge", "Ge", "Ge", "Ge", "Ge", "Ge", "Ge", "Ge", "Sn"], "positions_A": [[0.0, 0.0, 0.999], [0.0, 1.413, 2.997], [1.998, 2.826, 2.997], [1.998, 4.238, 0.999], [0.0, 0.0, 4.995], [0.0, 1.413, 6.993], [1.998, 2.826, 6.993], [1.998, 4.238, 4.995], [0.0, 0.0, 8.991], [0.0, 1.413, 10.989], [1.998, 2.826, 10.989], [1.998, 4.238, 8.991], [0.0, 0.0, 12.987], [0.0, 1.413, 14.984], [1.998, 2.826, 14.984], [1.998, 4.238, 12.987], [0.0, 5.651, 0.999], [0.0, 7.064, 2.997], [1.998, 8.476, 2.997], [1.998, 9.889, 0.999], [0.0, 5.651, 4.995], [0.0, 7.064, 6.993], [1.998, 8.476, 6.993], [1.998, 9.889, 4.995], [0.0, 5.651, 8.991], [0.0, 7.064, 10.989], [1.998, 8.476, 10.989], [1.998, 9.889, 8.991], [0.0, 5.651, 12.987], [0.0, 7.064, 14.984], [1.998, 8.476, 14.984], [1.998, 9.889, 12.987], [3.996, 0.0, 0.999], [3.996, 1.413, 2.997], [5.994, 2.826, 2.997], [5.994, 4.238, 0.999], [3.996, 0.0, 4.995], [3.996, 1.413, 6.993], [5.994, 2.826, 6.993], [5.994, 4.238, 4.995], [3.996, 0.0, 8.991], [3.996, 1.413, 10.989], [5.994, 2.826, 10.989], [5.994, 4.238, 8.991], [3.996, 0.0, 12.987], [3.996, 1.413, 14.984], [5.994, 2.826, 14.984], [5.994, 4.238, 12.987], [3.996, 5.651, 0.999], [3.996, 7.064, 2.997], [5.994, 8.476, 2.997], [5.994, 9.889, 0.999], [3.996, 5.651, 4.995], [3.996, 7.064, 6.993], [5.994, 8.476, 6.993], [5.994, 9.889, 4.995], [3.996, 5.651, 8.991], [3.996, 7.064, 10.989], [5.994, 8.476, 10.989], [5.994, 9.889, 8.991], [3.996, 5.651, 12.987], [3.996, 7.064, 14.984], [5.994, 8.476, 14.984], [5.994, 9.889, 12.987], [0.003, 0.005, 16.999], [0.017, 1.43, 19.014], [2.015, 2.831, 19.011], [2.012, 4.207, 17.013], [0.086, 0.081, 21.057], [0.017, 1.43, 23.1], [1.998, 2.854, 23.1], [2.012, 4.212, 21.039], [0.013, 5.557, 17.081], [0.019, 7.028, 19.007], [2.002, 8.483, 19.024], [2.015, 9.907, 17.011], [7.99, 5.582, 20.966], [0.014, 7.034, 23.097], [2.08, 8.564, 23.082], [2.018, 9.917, 21.039], [3.995, 0.028, 17.017], [3.981, 1.429, 19.014], [5.978, 2.808, 19.027], [5.976, 4.208, 17.014], [3.917, 0.106, 21.044], [3.981, 1.433, 23.102], [5.995, 2.832, 23.084], [5.978, 4.21, 21.039], [3.976, 5.635, 16.998], [3.981, 7.034, 19.01], [5.996, 8.401, 18.941], [5.978, 9.903, 17.02], [3.995, 5.659, 21.055], [3.973, 7.042, 23.102], [5.902, 8.483, 23.181], [5.982, 9.898, 21.042], [0.003, 0.005, 25.115], [0.017, 1.43, 27.13], [2.015, 2.831, 27.128], [2.012, 4.207, 25.13], [0.086, 0.081, 29.174], [0.017, 1.43, 31.216], [1.998, 2.854, 31.217], [2.012, 4.212, 29.155], [0.013, 5.557, 25.198], [0.019, 7.028, 27.123], [2.002, 8.483, 27.14], [2.015, 9.907, 25.127], [7.99, 5.582, 29.083], [0.014, 7.034, 31.214], [2.08, 8.564, 31.198], [2.018, 9.917, 29.155], [3.995, 0.028, 25.134], [3.981, 1.429, 27.131], [5.978, 2.808, 27.143], [5.976, 4.208, 25.13], [3.917, 0.106, 29.161], [3.981, 1.433, 31.219], [5.995, 2.832, 31.201], [5.978, 4.21, 29.155], [3.976, 5.635, 25.115], [3.981, 7.034, 27.126], [5.996, 8.401, 27.057], [5.978, 9.903, 25.137], [3.995, 5.659, 29.171], [3.973, 7.042, 31.219], [5.902, 8.483, 31.298], [5.982, 9.898, 29.159]]}, "superlattice_after_relaxing": {"cell_A": [[7.992, 0.0, 0.0], [0.0, 11.302, 0.0], [0.0, 0.0, 32.216]], "symbols": ["Ga", "As", "Ga", "As", "Ga", "As", "Ga", "As", "Ga", "As", "Ga", "As", "Ga", "As", "Ga", "As", "Ga", "As", "Ga", "As", "Ga", "As", "Ga", "As", "Ga", "As", "Ga", "As", "Ga", "As", "Ga", "As", "Ga", "As", "Ga", "As", "Ga", "As", "Ga", "As", "Ga", "As", "Ga", "As", "Ga", "As", "Ga", "As", "Ga", "As", "Ga", "As", "Ga", "As", "Ga", "As", "Ga", "As", "Ga", "As", "Ga", "As", "Ga", "As", "Ge", "Ge", "Ge", "Ge", "Ge", "Ge", "Ge", "Ge", "Ge", "Ge", "Ge", "Ge", "Ge", "Sn", "Ge", "Ge", "Ge", "Ge", "Ge", "Ge", "Ge", "Ge", "Ge", "Ge", "Ge", "Ge", "Ge", "Ge", "Ge", "Ge", "Ge", "Sn", "Ge", "Ge", "Ge", "Ge", "Ge", "Ge", "Ge", "Ge", "Ge", "Ge", "Ge", "Ge", "Ge", "Sn", "Ge", "Ge", "Ge", "Ge", "Ge", "Ge", "Ge", "Ge", "Ge", "Ge", "Ge", "Ge", "Ge", "Ge", "Ge", "Ge", "Ge", "Sn"], "positions_A": [[0.002, -0.013, 0.945], [-0.005, 1.315, 3.01], [2.004, 2.705, 3.035], [2.017, 4.157, 1.067], [-0.001, -0.09, 5.012], [0.0, 1.327, 7.008], [1.998, 2.739, 7.004], [1.995, 4.156, 5.007], [-0.0, -0.084, 9.01], [0.0, 1.331, 11.01], [1.998, 2.741, 10.992], [1.998, 4.151, 8.999], [-0.001, -0.092, 13.004], [-0.003, 1.36, 14.992], [1.999, 2.782, 15.021], [1.999, 4.146, 12.988], [0.008, 5.53, 1.097], [-0.004, 6.978, 3.056], [1.999, 8.386, 2.99], [2.015, 9.875, 1.014], [-0.0, 5.571, 5.047], [0.0, 6.978, 7.037], [1.997, 8.388, 7.003], [1.995, 9.797, 4.997], [0.0, 5.56, 9.022], [0.0, 6.98, 11.009], [1.998, 8.392, 10.993], [1.998, 9.806, 8.997], [0.0, 5.555, 12.995], [-0.002, 7.026, 14.956], [1.997, 8.451, 15.032], [1.998, 9.803, 12.99], [3.993, 0.019, 0.976], [3.998, 1.314, 3.046], [5.985, 2.722, 3.008], [5.971, 4.163, 1.019], [3.996, -0.1, 5.029], [3.995, 1.326, 7.016], [5.992, 2.739, 6.997], [5.996, 4.156, 4.997], [3.995, -0.084, 9.014], [3.995, 1.331, 11.01], [5.993, 2.74, 10.994], [5.993, 4.151, 8.997], [3.996, -0.092, 13.001], [4.0, 1.358, 14.986], [5.994, 2.798, 15.039], [5.993, 4.146, 12.992], [3.981, 5.618, 0.974], [3.998, 6.978, 3.011], [5.991, 8.393, 3.029], [5.976, 9.879, 1.071], [3.995, 5.566, 5.011], [3.995, 6.975, 7.012], [5.993, 8.385, 7.014], [5.995, 9.799, 5.024], [3.995, 5.563, 9.011], [3.995, 6.979, 11.009], [5.993, 8.389, 10.985], [5.993, 9.807, 8.999], [3.996, 5.558, 13.005], [3.999, 7.025, 14.983], [5.995, 8.459, 15.002], [5.993, 9.804, 12.967], [0.003, 0.024, 17.058], [0.021, 1.53, 19.01], [2.008, 2.948, 18.986], [1.996, 4.265, 16.943], [0.088, 0.168, 21.043], [0.017, 1.516, 23.084], [1.998, 2.94, 23.092], [2.016, 4.295, 21.032], [0.012, 5.674, 16.991], [0.022, 7.121, 18.955], [2.002, 8.572, 19.042], [1.994, 9.906, 16.991], [7.989, 5.657, 20.911], [0.014, 7.121, 23.046], [2.081, 8.653, 23.078], [2.024, 10.009, 21.042], [3.995, 0.009, 17.038], [3.978, 1.527, 18.966], [5.985, 2.91, 19.018], [5.997, 4.27, 16.985], [3.917, 0.207, 21.008], [3.983, 1.521, 23.076], [5.997, 2.919, 23.082], [5.975, 4.289, 21.038], [3.986, 5.665, 17.027], [3.979, 7.121, 19.002], [5.995, 8.484, 18.92], [5.999, 9.91, 16.947], [3.997, 5.742, 21.042], [3.974, 7.132, 23.085], [5.902, 8.575, 23.168], [5.979, 9.987, 21.022], [0.004, 0.093, 25.096], [0.016, 1.517, 27.106], [2.014, 2.92, 27.124], [2.013, 4.296, 25.122], [0.088, 0.174, 29.145], [0.02, 1.468, 31.211], [1.996, 2.897, 31.176], [2.011, 4.316, 29.148], [0.016, 5.653, 25.162], [0.018, 7.119, 27.095], [2.003, 8.57, 27.132], [2.014, 9.994, 25.121], [7.988, 5.685, 29.062], [0.021, 7.046, 31.254], [2.074, 8.59, 31.145], [2.02, 10.011, 29.142], [3.994, 0.114, 25.105], [3.981, 1.515, 27.101], [5.978, 2.897, 27.132], [5.978, 4.301, 25.121], [3.918, 0.201, 29.134], [3.977, 1.473, 31.218], [5.995, 2.86, 31.14], [5.978, 4.309, 29.14], [3.977, 5.725, 25.095], [3.982, 7.123, 27.103], [5.995, 8.494, 27.06], [5.979, 9.991, 25.131], [3.997, 5.759, 29.148], [3.966, 7.071, 31.229], [5.906, 8.503, 31.285], [5.983, 9.987, 29.176]]}, "run_times": ["r²SCAN+rVV10 relaxation of a strained layer in VASP, 2 runs (4 to 32 atoms): 31 to 1,733 s each on 16 vCPUs (AMD EPYC).", "r²SCAN and HSE06 levels of a strained layer in VASP, 2 runs (4 to 32 atoms): 118 to 3,410 s each on 16 vCPUs (AMD EPYC).", "r²SCAN levels of a strained layer, without and with spin–orbit coupling, in VASP, 2 runs (4 to 32 atoms): 30 to 755 s each on 16 vCPUs (AMD EPYC).", "r²SCAN relaxation of the superlattice in VASP (128 atoms): 1,608 s on 60 vCPUs (Intel Xeon)."]}